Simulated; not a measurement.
{"formula": "Ba4IrAu", "space_group": "I4/mcm", "property": "relaxed structure and formation energy", "method": {"name": "r²SCAN", "program": "our DFT code", "known_error": "On alloys and other crystals with few anions or none in our tests, it missed measured formation enthalpies by 0.05 eV per atom and volumes by 1.5% on average. Its competing phases and elements may have used any of our builds. Put on one zero, their energies agreed within 0.13 meV per atom in nine of ten, but about one magnetic run in fifty ended in another state."}, "notes": ["The values with spin–orbit coupling rest on a further run, with no atom moved. All the others leave it out. In our tests on six compounds, our DFT code and VASP differed by 0.01 eV per atom on average in the coupling's effect on the formation energy.", "The hull is built from a list of measured and predicted phases of these elements, in the same method. Most of those were relaxed by a learned potential and then loosely by DFT, which in a few left the potential's cell as it was.", "In our tests the cohesive energies of 22 transition metals missed by 0.4 eV per atom on average, and a compound carries its elements' errors in proportion.", "The states at the Fermi level are averaged over about 0.1 eV.", "The formation energy is relative to bcc Ba, fcc Ir and fcc Au.", "Our list of phases has no other structure of this formula, so none was compared."], "structure": {"cell": {"a": 7.72, "c": 15.591}, "sites": [["Ba", "16l", 0.2247, 0.7247, 0.1184], ["Ir", "4d", 0, 0.5, 0], ["Au", "4a", 0, 0, 0.25]], "relaxed_in": "r²SCAN", "before_relaxation": {"source": "a calculated one from the Alexandria database", "space_group": "I4/mcm", "cell": {"a": 7.789, "c": 15.78}, "sites": [["Ba", "16l", 0.2362, 0.7362, 0.1181], ["Ir", "4d", 0, 0.5, 0], ["Au", "4a", 0, 0, 0.25]]}}, "values": {"formation_energy_eV_per_atom": -0.389, "energy_above_hull_meV_per_atom": 27, "cohesive_energy_eV_per_atom": 3.5, "band_gap_eV": 0.0, "states_at_fermi_level_per_eV_per_atom": 0.5, "unenhanced_sommerfeld_coefficient_mJ_per_K2_per_mol_of_atoms": 1.18, "density_g_per_cm3": 6.71, "volume_Å3_per_atom": 38.72, "magnetic_order": "none", "formation_energy_with_spin_orbit_eV_per_atom": -0.372, "band_gap_with_spin_orbit_eV": 0.0, "states_at_fermi_level_with_spin_orbit_per_eV_per_atom": 0.51, "dimensions_of_bonding": 3, "is_polar": false, "nearest_neighbours_Å": {"Ba–Ir": 3.07, "Ba–Au": 3.43}, "neighbours": {"Ba": "2 Ir at 3.07 and 3.53 Å, 2 Au at 3.43 Å and 5 Ba (1 at 3.69 and 4 at 3.88 Å)", "Ir": "8 Ba (4 at 3.07 and 4 at 3.53 Å) [cube]", "Au": "8 Ba at 3.43 Å [cube]"}, "lowest_mixture_of_other_formulas": [{"formula": "Ba4Ir", "space_group": "Cmmm", "share_of_atoms": 0.542, "formation_energy_eV_per_atom": -0.211, "structure_is_from": "OQMD"}, {"formula": "BaAu", "space_group": "Pnma", "share_of_atoms": 0.333, "formation_energy_eV_per_atom": -0.789, "structure_is_from": "the Materials Project"}, {"formula": "Ba8Ir7", "space_group": "P-6m2", "share_of_atoms": 0.125, "formation_energy_eV_per_atom": -0.312, "structure_is_from": "our own calculations"}], "energy_above_that_mixture_meV_per_atom": 27}, "notes_on_the_results": {"notes": ["DFT reaches this structure both by itself and after a learned potential has taken the relaxation's first steps. No distortion of lower symmetry was looked for, except any that an order of spins or orbitals brings, so the crystal may be unstable against one.", "No lower state came from starting with parallel spins."]}, "run_times": {"relaxation_and_ground_state": ["The learned potential PET-MAD, first guess at the structure, which DFT may not use (12 atoms): 15 s on 4 vCPUs (AMD EPYC).", "Our DFT code, r²SCAN single point, 5 runs (12 atoms): from 18 s (75 k-points, light settings) to 55 s (75 k-points, spin-polarised, light settings) on 4 vCPUs (Intel Xeon), summing to 3.5 min.", "Our DFT code, r²SCAN relaxation, 2 runs (12 atoms): 22 s (5×5×5 k-mesh, 6 steps) and 28 s (200 k-points, 4 steps) on 16 vCPUs (Intel Xeon).", "Our DFT code, r²SCAN relaxation (12 atoms, 32 k-points, 5 steps): 26 s on 4 vCPUs (Intel Xeon).", "Our DFT code, r²SCAN single point with band energies (12 atoms, 5×5×5 k-mesh, bands at 61 k-points): 9 s on 16 vCPUs (AMD EPYC).", "Our DFT code, r²SCAN single point with density of states (12 atoms, 75 k-points, 600-point k-mesh for the density of states): 17 s on 16 vCPUs (Intel Xeon).", "Our DFT code, r²SCAN+SOC single point with density of states (12 atoms, 75 k-points, 600-point k-mesh for the density of states): 77 s on 16 vCPUs (Intel Xeon).", "Together these used 57 vCPU-minutes."]}}